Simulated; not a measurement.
{"formula": "BaRh12Si6", "space_group": "R-3m", "property": "Bader charges", "method": {"name": "r²SCAN, with Bader's analysis of the density", "program": "our DFT code", "known_error": "In our tests on over 100 crystals, our DFT code's and VASP's mean charges of an element differed by 0.01 e in the median, and by about 0.3 e at most, in perchlorates, where our DFT code's match a calculation with all the electrons."}, "notes": ["Sites are numbered by element in the order of the structure's list, and are given only where an element's atoms differ by 0.05 e or more.", "A Bader charge is not an oxidation state: in a salt it's usually smaller, and in an alloy it also counts how the atoms share the space.", "Our own script averages the atoms' charges, and gives any maximum of the density on a bond between two like atoms of a non-metal or metalloid to those atoms.", "Electrons between the atoms, as in an electride, count as an atom's unless the density has a maximum there."], "values": {"mean_charges_e": {"Ba": 1.37, "Rh": -0.65, "Si": 1.07}, "charges_of_unlike_sites_e": {"Rh1": -0.83, "Rh2": -0.47}, "mean_basin_volumes_Å3": {"Ba": 24.9, "Rh": 17.4, "Si": 9.7}}, "structure": {"cell": {"a": 11.049, "c": 8.295}, "sites": [["Ba", "3a", 0, 0, 0], ["Rh", "18g", 0.3667, 0, 0.5], ["Rh", "18h", 0.0871, 0.9129, 0.3632], ["Si", "18h", 0.1446, 0.8554, 0.6154]], "relaxed_in": "r²SCAN", "starting_structure": "a calculated one from the Alexandria database"}, "ground_state": {"method": "r²SCAN", "program": "our DFT code", "energy_above_hull_meV_per_atom": 0, "magnetic_order": "none"}, "run_times": {"this_property": ["Our DFT code, r²SCAN single point with Bader charges (19 atoms, 7×7×7 k-mesh): 27 s on 16 vCPUs (AMD EPYC)."]}}